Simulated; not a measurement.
{"formula": "Hf1.5Zr0.5CuSb3", "space_group": "P-4m2", "property": "random alloy", "of": {"alloy": "(Hf1-xZrx)2CuSb3", "x": 0.25}, "method": {"name": "r²SCAN on a special quasirandom cell of 60 atoms, at 0 K and without the entropy of mixing", "program": "The DFT code, and icet 4.0 for the arrangement", "known_error": "We have no test on such alloys, and in our tests on eight alloys of two metals, the mixing energy missed the measured or fitted one by 17 meV per atom on average, and by 48 in Cu–Au."}, "notes": ["Neither end member was found to have moments, and the cell was calculated without spin.", "The distances are means over each shared site's 9 nearest atoms.", "The formation energy is relative to hcp Hf, ω-Zr (lower in r²SCAN than its usual form), fcc Cu and rhombohedral Sb."], "values": {"mixing_energy_meV_per_atom": -0.1, "interaction_parameter_eV_per_shared_site": -0.002, "formation_energy_eV_per_atom": -0.43, "density_g_per_cm3": 9.41, "volume_Å3_per_atom": 21.82, "volume_above_vegards_law_percent": 0.0, "mean_nearest_neighbour_distances_Å": {"Hf–Cu": 2.97, "Hf–Sb": 2.97, "Zr–Cu": 3.0, "Zr–Sb": 2.98}}, "structure": {"cell": {"a": 3.909, "c": 8.567}, "sites": [[{"Hf": 0.75, "Zr": 0.25}, "2g", 0, 0.5, 0.2627], ["Cu", "1a", 0, 0, 0], ["Sb", "1b", 0.5, 0.5, 0], ["Sb", "2g", 0, 0.5, 0.6234]], "relaxed_in": "r²SCAN", "starting_structure": "one between the relaxed Hf2CuSb3 and Zr2CuSb3, both begun in the structure of Hf2CuSb3, which is a measured one from the Crystallography Open Database"}, "ground_state": {"method": "r²SCAN", "program": "dft", "energy_above_hull_meV_per_atom": 58}, "notes_on_the_results": {"notes": ["Among measured and predicted phases the hull is of Hf4CuSb7 (P4bm), HfSb (Cmcm), ZrSb2 (Pnnm) and Cu, and lies 58 meV per atom below the end members in this structure, from which the mixing energy is taken.", "The mixing energy takes the end members on the cell's own k-points, and would be −1.1 meV per atom with them on their usual meshes. In our tests on small cells of metals, the k-points left errors of up to 4 meV per atom in the mixing energy.", "The structure is the supercell's average, in Hf2CuSb3's symmetry, and the atoms lie up to 0.04 Å from its sites. A learned potential took the relaxation's first steps, and DFT finished it."]}, "run_times": {"this_property": ["r²SCAN single point, 10 runs: from 7 s (6 atoms, 64 k-points, spin-polarised) to 64 s (12 atoms, 128 k-points, spin-polarised, light settings) on 4 vCPUs (AMD EPYC), summing to 3.8 min.", "r²SCAN single point (12 atoms, 128 k-points, spin-polarised, light settings): 21 s on 16 vCPUs (AMD EPYC).", "r²SCAN relaxation (6 atoms, 294 k-points, 4 steps): 23 s on 4 vCPUs (AMD EPYC).", "r²SCAN relaxation (6 atoms, 648 k-points, 4 steps): 12 s on 16 vCPUs (AMD EPYC).", "r²SCAN single point with band energies (6 atoms, 384 k-points, bands at 164 k-points): 19 s on 4 vCPUs (AMD EPYC).", "r²SCAN single point with density of states (6 atoms, 144 k-points, 1,152-point k-mesh for the density of states): 15 s on 4 vCPUs (AMD EPYC).", "r²SCAN+SOC single point with density of states (6 atoms, 144 k-points, 1,152-point k-mesh for the density of states): 27 s on 16 vCPUs (AMD EPYC).", "The learned potential PET-MAD, first guess at the structure, which DFT may not use (6 atoms): 14 s on 4 vCPUs (AMD EPYC).", "r²SCAN single point, 12 runs: from 8 s (6 atoms, 256 k-points, light settings) to 38 s (12 atoms, 128 k-points, spin-polarised, light settings) on 4 vCPUs (AMD EPYC), summing to 4.2 min.", "r²SCAN single point, 2 runs: 16 s (12 atoms, 128 k-points, spin-polarised, light settings) and 4.9 min (60 atoms, 4×4×4 k-mesh) on 16 vCPUs (AMD EPYC).", "r²SCAN relaxation (6 atoms, 294 k-points, 5 steps): 27 s on 4 vCPUs (AMD EPYC).", "r²SCAN relaxation, 2 runs (4 steps): 12 s (6 atoms, 648 k-points) and 2.8 min (60 atoms, 3×3×3 k-mesh) on 16 vCPUs (AMD EPYC).", "r²SCAN single point with band energies (6 atoms, 384 k-points, bands at 164 k-points): 21 s on 4 vCPUs (AMD EPYC).", "The learned potential PET-MAD, relaxations of the shaken end members, with the choice of their supercell (60 atoms): 40 s on 4 vCPUs (AMD EPYC).", "icet and the learned potential PET-MAD, search for a special quasirandom structure, and its relaxation to start DFT from (60 atoms): 31 s on 4 vCPUs (AMD EPYC).", "Together these used 3.2 vCPU-hours.", "Of these, the runs added for a random alloy's supercell (methods run: r²SCAN, a learned potential) used 3.1 vCPU-hours.", "A calculation may also rest on runs that weren't added for it.", "Its runs, timed or not, include those on its pure end members."]}}